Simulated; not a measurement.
{"material": "amorphous Co₇₅B₂₀Ni₅", "nominal_atomic_percent": {"B": 20.0, "Co": 75.0, "Ni": 5.0}, "how_its_cells_were_made": "The learned potential PET-OMat-S 1.0 cooled 4 melts of about 100 atoms (starting temperature 2400 to 2700 K) at 67 to 75 K/ps, with its pressure corrected to DFT's, to 45% of their starting temperature, and then to 300 K in a few ps. VASP, in r²SCAN at one k-point, with collinear spin from a ferromagnetic start, then relaxed each glass's atoms and volume at 0 K. So fast a quench leaves more disorder than a real glass has, and the composition may really crystallise or unmix.", "cell": "Number 2 of 4. One cell's values scatter about the glass's.", "atoms_in_the_cell": {"B": 20, "Co": 76, "Ni": 5}, "structure": {"method": "A learned potential's quench, relaxed in r²SCAN by VASP.", "cubic_cell_side_angstrom": 9.966, "positions_angstrom": {"B": [[8.16, 9.9, 3.93], [2.7, 7.35, 9.96], [4.73, 0.59, 9.24], [7.18, 5.23, 6.11], [1.15, 7.48, 2.88], [6.74, 9.57, 7.0], [0.18, 5.05, 4.65], [4.31, 9.47, 2.19], [0.73, 6.27, 7.86], [2.01, 8.49, 4.01], [3.23, 5.6, 4.61], [5.64, 3.75, 2.67], [0.03, 2.93, 8.13], [8.29, 2.34, 5.94], [3.59, 0.42, 6.08], [5.56, 4.7, 9.87], [4.84, 2.02, 0.35], [4.7, 8.26, 3.56], [9.59, 0.18, 2.81], [7.66, 6.09, 3.01]], "Co": [[3.48, 2.15, 8.68], [6.32, 5.34, 1.65], [1.58, 9.76, 2.32], [1.88, 9.1, 5.9], [0.29, 2.7, 5.96], [0.05, 5.03, 6.59], [1.69, 9.08, 0.05], [9.31, 0.13, 9.89], [6.15, 7.22, 4.41], [4.96, 1.54, 4.98], [6.32, 3.24, 6.0], [8.83, 1.34, 7.73], [7.79, 8.6, 5.47], [8.91, 1.8, 3.95], [9.9, 4.77, 9.04], [2.7, 5.78, 6.77], [9.71, 8.45, 1.55], [4.51, 5.98, 3.12], [9.92, 8.55, 4.1], [2.78, 2.11, 4.93], [5.8, 8.93, 8.61], [1.08, 0.89, 4.25], [5.31, 1.09, 7.28], [4.11, 8.65, 0.23], [6.35, 6.74, 9.55], [4.17, 6.14, 0.64], [4.19, 3.8, 1.29], [7.88, 8.11, 2.9], [8.2, 3.92, 2.38], [5.72, 7.74, 1.81], [1.83, 3.68, 7.75], [8.35, 6.26, 7.86], [6.72, 2.38, 3.65], [3.48, 9.84, 4.01], [8.2, 3.71, 7.46], [7.92, 0.8, 1.84], [3.64, 7.51, 5.13], [4.04, 3.32, 6.62], [2.12, 5.66, 9.18], [5.73, 0.26, 1.02], [9.52, 0.22, 5.87], [6.45, 7.29, 6.9], [4.34, 6.96, 8.18], [1.4, 6.65, 4.8], [6.49, 4.87, 4.1], [0.5, 3.46, 3.49], [5.25, 9.16, 5.68], [2.07, 7.75, 7.95], [4.92, 5.51, 5.88], [0.22, 4.36, 1.3], [8.46, 3.99, 4.89], [9.91, 7.71, 6.56], [9.88, 7.55, 9.23], [0.62, 9.59, 7.94], [3.94, 4.48, 8.71], [0.32, 1.85, 1.66], [4.68, 1.73, 2.59], [2.07, 3.47, 0.31], [7.52, 8.61, 0.42], [6.09, 5.08, 7.82], [7.62, 4.56, 9.71], [2.26, 4.98, 2.74], [3.13, 0.92, 0.83], [5.87, 2.93, 8.65], [8.48, 6.38, 0.96], [6.54, 2.76, 1.08], [4.2, 3.79, 4.07], [7.09, 0.94, 9.23], [6.1, 9.77, 3.46], [1.18, 1.55, 9.27], [1.99, 4.21, 5.22], [1.9, 1.37, 6.96], [8.8, 2.57, 9.91], [9.7, 6.01, 3.0], [3.1, 7.79, 2.35], [2.46, 2.45, 2.6]], "Ni": [[8.23, 8.82, 8.01], [8.43, 6.38, 5.04], [1.21, 6.59, 1.14], [3.35, 9.69, 7.99], [7.15, 0.89, 5.54]]}}, "density": {"method": "The volume that VASP's r²SCAN gave after the learned potential's quench.", "known_error": "Against 31 measured amorphous metals it was 3% high on average, and its root-mean-square error in a change was 9%.", "g_per_cm3": 8.37}}